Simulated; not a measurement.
{"formula": "La2Sn3", "space_group": "P4/mbm", "property": "orbital make-up of the electronic states", "method": {"name": "r²SCAN, with Löwdin's projections of the states", "program": "our DFT code", "known_error": "In our tests on 61 crystals, our DFT code and VASP agreed within 0.05 eV on a centre and 1 point on a share nine times in ten, but another choice of orbitals often changes a share by 10 to 60% of itself, and typically moves a centre by 0.1 eV, or by 0.3 for an early metal's d and 0.7 for a metal's p."}, "notes": ["Our DFT code projects the states on free atoms' orbitals, made orthogonal by Löwdin's method, and our own script averages over energy, so counts and shares are approximate.", "A shell's centre is the mean energy of the middle 80% of its filled states, over all its element's atoms, and its marks are the means around their 10% and 90% points. Its count includes its share of the bonds, so a formally empty shell has one too.", "Energies are from the Fermi level, and states are counted down to −12 eV, or −17 for La 5d, Sn 5s and Sn 5p. A shell may have gaps between its marks, so its centre is a mean and needn't be a level. Weight in a distant band can pull a mark far out, and the centre too.", "Densities of states are of both spins, and are converged to about 5%, except beside narrow peaks and in dips. Those at the Fermi level are averaged over about 0.1 eV, so beside a steep edge they take in its tail.", "The rest of the states lies in shells that aren't named, such as most elements' outer s, or in no orbital, as between the atoms. Most metals' empty p shells aren't projected on, so their neighbours' counts and shares take in part of that weight.", "The d shell of La is wide enough to take in part of the neighbours' states, so its weight in the filled states and at the Fermi level can be too high.", "The f shell of La is empty in the free atom, so its count is mixed in from other states, and its weight in the filled states and at the Fermi level depends much on the projection.", "These states are calculated without spin–orbit coupling, which would split Sn 5p."], "caution": "The crystal's structure or ground state is in some doubt; see the notes after the results.", "structure": {"cell": {"a": 8.089, "c": 4.709}, "sites": [["La", "4g", 0.1782, 0.6782, 0], ["Sn", "2b", 0, 0, 0.5], ["Sn", "4h", 0.3744, 0.8744, 0.5]], "relaxed_in": "r²SCAN", "starting_structure": "a calculated one from the Alexandria database"}, "values": {"filled_shells": {"La 5d": {"electrons_per_atom": 2.1, "centre_eV": -2.13, "lower_mark_eV": -6.9, "upper_mark_eV": -0.4}, "La 4f": {"electrons_per_atom": 0.1, "centre_eV": -1.47, "lower_mark_eV": -4.5, "upper_mark_eV": -0.2}, "Sn 5s": {"electrons_per_atom": 1.4, "centre_eV": -7.27, "lower_mark_eV": -9.1, "upper_mark_eV": -3.0}, "Sn 5p": {"electrons_per_atom": 2.6, "centre_eV": -2.44, "lower_mark_eV": -5.9, "upper_mark_eV": -0.9}}, "states_at_the_fermi_level_per_eV_per_atom": 0.45, "mean_states_per_eV_per_atom_in_ranges_from_the_fermi_level": {"−1.5 to 0 eV": 0.54, "−0.3 to 0 eV": 0.32, "0 to 0.3 eV": 0.49, "0 to 1.5 eV": 1.02}, "shares_at_the_fermi_level_percent": {"La 5d": 46, "Sn 5p": 34, "La 4f": 10, "Sn 5s": 7, "the rest": 4}, "states_at_the_fermi_level_per_eV_per_atom_of_its_element": {"La 5d": 0.52, "La 4f": 0.11, "Sn 5s": 0.05, "Sn 5p": 0.26}}, "ground_state": {"method": "r²SCAN", "program": "our DFT code", "energy_above_hull_meV_per_atom": 45, "magnetic_order": "none"}, "notes_on_the_results": {"notes": ["Within 1.5 eV of the Fermi level the density of states, per eV and atom and averaged over about 0.1 eV, is highest (2.42) at the upper end of that range. Within 1.5 eV of the Fermi level it is lowest (0.28) at −0.15 eV.", "The remaining notes are on the crystal's structure and ground state.", "The crystal lies 45 meV per atom above another structure of this formula, one from the Materials Project in space group P-1."]}, "run_times": {"this_property": ["Our DFT code, r²SCAN single point with density of states (10 atoms, 200 k-points, 896-point k-mesh for the density of states): 26 s on 16 vCPUs (Intel Xeon)."]}}